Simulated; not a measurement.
{"formula": "CoSn4", "space_group": "Ccce", "property": "electric field gradients and quadrupole couplings", "method": {"name": "r²SCAN", "program": "dft", "known_error": "In our tests on 74 crystals, none a known magnet or with a U, 83 quadrupole couplings lay typically 10% from the measured ones, but small ones can be far off, and in four salts with nearly degenerate d orbitals Fe's Mössbauer splittings were mostly 1.6 to 3 times too large."}, "notes": ["The gradients are for atoms at rest. Vzz is the tensor's principal value of largest size. A coupling is the size of eQVzz/h, for the isotope's tabulated quadrupole moment Q (Stone, IAEA, INDC(NDS)-0833, 2021).", "Spin–orbit coupling is left out, which can move the gradients at and beside Sn. In our tests it moved some heavy elements' by next to nothing, and Bi's in Bi₂Se₃ by over half.", "The gradients are those of the magnetic state, whose order, uneven filling of the orbitals or slight distortion can give a site a gradient or an asymmetry that the structure's symmetry forbids. Where it makes a site's atoms differ, the largest is given. An NQR line leaves out the hyperfine field of that order, which would split it.", "The remaining notes are on the crystal's structure and ground state.", "r²SCAN puts the magnetic metals Cr, Fe and Co too low in energy beside many of their compounds, so one that has been made can seem unstable, most of all where that element is among its competing phases. r²SCAN puts grey tin, the reference for Sn, about 0.1 eV per atom too far below white tin, the metal (against the real difference in Mehl et al., arXiv:2010.07168). So a metal's formation energy can be about 0.1 eV too high for each Sn atom, as our fit to measured intermetallics also finds, with a wide scatter. That changes its energy above the hull only where elemental Sn is a competing phase."], "caution": "Some of these results are doubtful; see the notes after them.", "structure": {"origin_choice": 2, "cell": {"a": 6.184, "b": 11.729, "c": 6.169}, "sites": [["Co", "4a", 0, 0.25, 0.25], ["Sn", "16i", 0.198, 0.1241, 0.5533]], "relaxed_in": "r²SCAN", "starting_structure": "a calculated one, made by putting other elements into a structure from the Materials Project or the Crystallography Open Database and relaxing it with the learned potential PET-OMat"}, "values": {"sites": {"Co": {"Vzz_1e21_V_per_m2": 1.46, "asymmetry": 0.11, "Vzz_axis": "along b", "isotope": "59Co", "quadrupole_coupling_size_MHz": 14.8, "highest_NQR_line_MHz": 3.16}, "Sn": {"Vzz_1e21_V_per_m2": 13.4, "asymmetry": 0.66}}}, "ground_state": {"method": "r²SCAN", "program": "dft", "energy_above_hull_meV_per_atom": 87, "magnetic_order": "antiferromagnetic", "kind_of_order_is_decided_in_this_method": false}, "notes_on_the_results": {"notes": ["By Löwdin's projections, Co's d orbitals hold 8.07 electrons, and dxy + dx²−y² − (dxz + dyz)/2 − dz² is +0.02, with z along the axis of Vzz. These counts move charge from anions to cations, so they compare only between sites with like neighbours, and to about 0.03 electron. A positive imbalance makes Vzz more positive, but uneven p orbitals, which aren't counted, often outweigh it.", "At Sn, a coarser mesh of k-points may change the gradient by up to a quarter, or by 0.04 × 10²¹ V/m² where it is small.", "The remaining notes are on the crystal's structure and ground state.", "The magnetic order is undecided, since the lowest states are too close to rank with confidence. Only some starts reach its moments, and DFT often gives such a metal moments that the real one lacks, so this one's may not be real."]}, "run_times": {"this_property": ["r²SCAN single point with electric field gradients, 2 runs (10 atoms, spin-polarised): 2.2 min (896 k-points) and 3.6 min (1,800 k-points) on 16 vCPUs (AMD EPYC).", "r²SCAN single point (10 atoms, 448 k-points, spin-polarised): 2.0 min on 16 vCPUs (Intel Xeon).", "Together these used 2.1 vCPU-hours."]}}